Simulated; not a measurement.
{"formula": "TiIr2Be", "space_group": "Fm-3m", "property": "Mössbauer parameters", "of": {"nucleus": "193Ir"}, "method": {"name": "r²SCAN", "program": "dft", "known_error": "In our tests its isomer shifts missed 7 measured ones by 0.12 mm/s on average, of a range of 2.5, but none was in an alloy."}, "notes": ["The parameters are for atoms at rest. They are calculated with harder PAW data than usual. Velocities are for the γ ray of 73 keV.", "The isomer shift is against Ir metal, from the density at the nucleus by a straight line that is fitted to the measured shifts of 7 sites. So few sites make the known error itself unsure, and five of them are complex ions, which we calculated in salts of our own choice.", "The values leave out spin–orbit coupling."], "caution": "The crystal's structure or ground state is in some doubt; see the notes after the results.", "values": {"sites": {"Ir": {"isomer_shift_mm_per_s": 0.38, "quadrupole_splitting_mm_per_s": 0}}}, "structure": {"cell": {"a": 5.919}, "sites": [["Ti", "4a", 0, 0, 0], ["Ir", "8c", 0.25, 0.25, 0.25], ["Be", "4b", 0.5, 0.5, 0.5]], "relaxed_in": "r²SCAN", "starting_structure": "a calculated one from the Open Quantum Materials Database"}, "ground_state": {"method": "r²SCAN", "program": "dft", "energy_above_hull_meV_per_atom": 0, "magnetic_order": "none"}, "notes_on_the_results": {"notes": ["By Löwdin's projections, Ir's d orbitals hold 7.93 electrons. These counts move charge from anions to cations, so they compare only between sites with like neighbours, and to about 0.03 electron.", "The remaining notes are on the crystal's structure and ground state.", "The ground state's bands, in r²SCAN, touch or overlap only slightly, and that functional can close a real gap."]}, "run_times": {"this_property": ["r²SCAN single point with electric field gradients, 2 runs (4 atoms, 800 eV cutoff): 29 s (20×20×20 k-mesh) and 60 s (27×27×27 k-mesh) on 4 vCPUs (Intel Xeon).", "r²SCAN single point (4 atoms, 16×16×16 k-mesh): 7 s on 4 vCPUs (Intel Xeon).", "Together these used 6.4 vCPU-minutes."]}}